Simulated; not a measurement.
{"formula": "BiGaF6", "space_group": "R-3", "property": "band gap under pressure", "method": {"name": "r²SCAN, from cells of slightly less and more volume with the shape and atoms relaxed, at 0 K", "program": "dft", "known_error": "In our tests of r²SCAN on nine mostly stiff crystals without moments, the gap's dE/d ln V was on average 1.0 eV from the measured one and its dE/dP 7 meV per GPa, though a soft crystal's error per GPa can be many times that."}, "notes": ["The slopes leave out spin–orbit coupling, which can change them.", "The remaining notes are on the crystal's structure and ground state.", "Without spin–orbit coupling, the gap in r²SCAN of a compound of Pb, Bi or Po can be far wider than the real one, as it is in PbTe and Bi₂Te₃.", "With spin–orbit coupling a gap in r²SCAN is usually too narrow, so it needn't be nearer the real one than the gap without."], "caution": "Some of these results are doubtful; see the notes after them.", "structure": {"cell": {"a": 5.265, "c": 14.529}, "sites": [["Bi", "3a", 0, 0, 0], ["Ga", "3b", 0, 0, 0.5], ["F", "18f", 0.0048, 0.2946, 0.5758]], "relaxed_in": "r²SCAN", "starting_structure": "a calculated one from the Alexandria database"}, "values": {"gap_slope_with_pressure_meV_per_GPa": 27.2, "gap_slope_with_log_volume_eV": -0.47, "least_direct_gap_slope_with_log_volume_eV": -0.3, "hydrostatic_bulk_modulus_GPa": 17.4}, "ground_state": {"method": "r²SCAN", "program": "dft", "energy_above_hull_meV_per_atom": 40, "band_gap_eV": 5.48, "band_gap_with_spin_orbit_eV": 4.74, "magnetic_order": "none"}, "notes_on_the_results": {"notes": ["With 2% less and more volume (steps of 0.02 in ln V), and the shape and atoms relaxed, the pressure changes by +0.39 and −0.31 GPa, which is a bulk modulus of 17.4 GPa. Each 1% of volume changes a by 0.53% and c by −0.05%.", "The r²SCAN gap changes by +8 meV when squeezed and by −11 meV when stretched, so dE/d ln V is −0.47 eV and dE/dP is 27.2 meV per GPa.", "The least direct gap changes by +6 meV when squeezed and by −5 meV when stretched, so its dE/d ln V is −0.30 eV and its dE/dP is 17.2 meV per GPa.", "A slope of under 1 eV in the volume is within the method's error, so even its sign is unsure."]}, "run_times": {"this_property": ["r²SCAN relaxation in a fixed cell, 7 runs (8 atoms, 7×7×7 k-mesh): from 5 s (1 step) to 13 s (4 steps) on 16 vCPUs (AMD EPYC), summing to 64 s.", "r²SCAN single point with band energies, 3 runs (8 atoms, 98 k-points, bands at 52 k-points): 10 to 11 s each on 4 vCPUs (AMD EPYC), summing to 31 s.", "Together these used 19 vCPU-minutes."]}}